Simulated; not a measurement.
{"formula": "KSr2AcTe4", "space_group": "P2/m", "property": "relaxed structure and formation energy", "method": {"name": "r²SCAN+rVV10", "program": "dft", "known_error": "On compounds with a large volume per atom in our tests, it missed measured formation enthalpies by 0.06 eV per atom and volumes by 1.7% on average."}, "notes": ["A learned potential took the relaxation's first steps, and DFT finished it. No distortion of lower symmetry was looked for, except any that an order of spins or orbitals brings, so the crystal may be unstable against one.", "The values with spin–orbit coupling rest on a further run, with no atom moved. All the others leave it out.", "The hull is built from a list of measured and predicted phases of these elements, in the same method. Most of those were relaxed by a learned potential and then loosely by DFT, which in a few left the potential's cell as it was.", "A label such as Sr1 counts that element's sites, in the structure's order.", "The formation energy is relative to bcc K, fcc Sr (ferromagnetic in r²SCAN+rVV10, unlike the real metal; the moments lower that metal by about 8 meV per Sr atom), fcc Ac and trigonal Te.", "Our list of phases has no other structure of this formula, so none was compared.", "Actinium has no stable isotope, so this crystal is radioactive.", "The gap in r²SCAN+rVV10 is typically 20 to 30% too narrow, by our tests.", "With spin–orbit coupling a gap in r²SCAN+rVV10 is usually too narrow, so it needn't be nearer the real one than the gap without."], "structure": {"cell": {"a": 8.21, "b": 4.773, "c": 8.248, "beta": 108.78}, "sites": [["K", "1a", 0, 0, 0], ["Sr", "1e", 0.5, 0.5, 0], ["Sr", "1g", 0.5, 0, 0.5], ["Ac", "1f", 0, 0.5, 0.5], ["Te", "2m", 0.2512, 0, 0.7448], ["Te", "2n", 0.2584, 0.5, 0.2625]], "relaxed_in": "r²SCAN+rVV10", "before_relaxation": {"source": "a calculated one from the Alexandria database", "space_group": "P2/m", "cell": {"a": 8.267, "b": 4.811, "c": 8.33, "beta": 108.66}, "sites": [["K", "1a", 0, 0, 0], ["Sr", "1e", 0.5, 0.5, 0], ["Sr", "1g", 0.5, 0, 0.5], ["Ac", "1f", 0, 0.5, 0.5], ["Te", "2m", 0.2502, 0, 0.7428], ["Te", "2n", 0.2589, 0.5, 0.2645]]}}, "values": {"formation_energy_eV_per_atom": -1.867, "energy_above_hull_meV_per_atom": 34, "cohesive_energy_eV_per_atom": 4.2, "band_gap_eV": 1.47, "gap_is_direct": true, "least_direct_gap_eV": 1.47, "density_g_per_cm3": 5.16, "volume_Å3_per_atom": 38.25, "magnetic_order": "none", "formation_energy_with_spin_orbit_eV_per_atom": -1.859, "band_gap_with_spin_orbit_eV": 1.24, "least_direct_gap_with_spin_orbit_eV": 1.24, "dimensions_of_bonding": 3, "is_polar": false, "nearest_neighbours_Å": {"Sr–Te": 3.3, "Ac–Te": 3.32, "K–Te": 3.39}, "neighbours": {"K": "6 Te (2 at 3.39 and 4 at 3.45 Å) [KTe₆ octahedron]", "Sr1": "6 Te (2 at 3.37 and 4 at 3.40 Å) [SrTe₆ octahedron]", "Sr2": "6 Te (2 at 3.30 and 4 at 3.31 Å) [SrTe₆ octahedron]", "Ac": "6 Te (2 at 3.32 and 4 at 3.37 Å) [AcTe₆ octahedron]", "Te1": "3 Sr (1 at 3.30 and 2 at 3.40 Å), 2 Ac at 3.37 Å and 1 K at 3.39 Å", "Te2": "3 Sr (2 at 3.31 and 1 at 3.37 Å), 1 Ac at 3.32 Å and 2 K at 3.45 Å"}, "lowest_mixture_of_other_formulas": [{"formula": "SrTe", "space_group": "Fm-3m", "share_of_atoms": 0.5, "formation_energy_eV_per_atom": -2.04, "structure_is_from": "the Materials Project"}, {"formula": "KAcTe2", "space_group": "R-3m", "share_of_atoms": 0.5, "formation_energy_eV_per_atom": -1.76, "structure_is_by_analogy": true}], "energy_above_that_mixture_meV_per_atom": 34}, "notes_on_the_results": {"notes": ["Through its 6 Te, Sr1 shares edges with 6 Sr and 2 Ac, and corners with 6 Ac. Through its 6 Te, Sr2 shares edges with 6 Sr and 4 Ac. Through its 6 Te, Ac shares edges with 6 Sr and 2 Ac, and corners with 6 Sr. That count leaves out K.", "No moments survive from a start with parallel spins.", "The band gap is direct, at Γ."]}, "run_times": {"relaxation_and_ground_state": ["The learned potential PET-MAD, first guess at the structure, which DFT may not use (8 atoms): 9 s on 4 vCPUs (AMD EPYC).", "r²SCAN+rVV10 single point, 2 runs (8 atoms): 23 s (24 k-points) and 65 s (32 k-points, spin-polarised) on 4 vCPUs (Intel Xeon).", "r²SCAN+rVV10 relaxation (8 atoms, 32 k-points, 7 steps): 2.2 min on 4 vCPUs (Intel Xeon).", "r²SCAN+rVV10 relaxation (8 atoms, 120 k-points, 2 steps): 30 s on 16 vCPUs (Intel Xeon).", "r²SCAN+rVV10 single point with band energies (8 atoms, 32 k-points, bands at 94 k-points): 13 s on 16 vCPUs (Intel Xeon).", "r²SCAN+rVV10 single point with band energies (8 atoms, 32 k-points, bands at 14 k-points): 34 s on 4 vCPUs (Intel Xeon).", "r²SCAN+rVV10+SOC single point with band energies, 2 runs (8 atoms, 24 k-points): 43 s (bands at 11 k-points) and 3.6 min (with a search for the band edges over many further k-points) on 16 vCPUs (Intel Xeon).", "Together these used 99 vCPU-minutes."]}}